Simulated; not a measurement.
{"formula": "Cu4NiS4", "space_group": "I-42m", "property": "band gap", "method": {"name": "HSE06, without phonons or spin–orbit coupling", "program": "dft", "known_error": "In our tests HSE06 left no gap in two magnets that are measured to have one of about 1 eV or more."}, "notes": ["The calculation keeps the crystal's symmetry, so it could miss a gap that needs orbitals or charges to order, or atoms to pair.", "The remaining notes are on the crystal's structure and ground state.", "r²SCAN can give a metal moments that are too large, or that the real one lacks, and can choose the wrong order."], "caution": "Some of these results are doubtful; see the notes after them.", "structure": {"cell": {"a": 5.278, "c": 10.484}, "sites": [["Cu", "4c", 0, 0.5, 0], ["Cu", "4e", 0, 0, 0.2532], ["Ni", "2a", 0, 0, 0], ["S", "8i", 0.2471, 0.2471, 0.1253]], "relaxed_in": "r²SCAN", "starting_structure": "a calculated one from the Alexandria database"}, "values": {"band_gap_eV": 0.0, "sizes_of_the_largest_moments_within_atomic_spheres_μB": {"Ni": 1.28}}, "ground_state": {"method": "r²SCAN", "program": "dft", "energy_above_hull_meV_per_atom": 35, "band_gap_eV": 0.0, "magnetic_order": "antiferromagnetic"}, "notes_on_the_results": {"notes": ["The moments change markedly in HSE06: one on Ni is 1.28 μB and has turned over, against 0.83 μB in r²SCAN.", "HSE06's run for the gap ends with other moments than the ground state's: the net moment per formula unit goes from 0.00 to 2.00 μB."]}, "run_times": {"this_property": ["HSE06 single point with band energies (18 atoms, 75 k-points, bands at 8 k-points, spin-polarised): 21 min on 16 vCPUs (AMD EPYC).", "HSE06 single point with band energies (18 atoms, 75 k-points, bands at 8 k-points, spin-polarised): 11 min on 32 vCPUs (AMD EPYC).", "PBEsol+U single point, 2 runs (18 atoms, 8 k-points, spin-polarised): 10 to 12 s each on 4 vCPUs (AMD EPYC).", "PBEsol+U search for the lowest filling of the orbitals (18 atoms, 8 k-points, spin-polarised, light settings): 33 s on 4 vCPUs (AMD EPYC).", "Together these used 11 vCPU-hours."]}}